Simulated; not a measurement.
{"property": "migration barrier, by several methods", "host": "Al2O3", "host_structure": "corundum", "defect": "interstitial Pt", "charge": 0, "unpaired_electrons": 0, "definition": "The highest point of the lowest path that was found on which the guest can travel without end in at least one direction, counted from the defect's lowest form (a form is a relaxed local minimum), at a fixed charge and spin. As for diffusion in equilibrium, the path needn't pass through that form, though a guest that starts there has to get out of it first. The guest may take a host atom's site while that atom stays beside it (within 3.3 Å for the lowest form, unless the path has a lower one, and about 4.7 Å on the way, or 0.3 Å more in the larger cell). It leaves out the energy to form the defect, and any trapping at others. That path is r²SCAN's, for travel in all three dimensions. A rough first look in r²SCAN tried the charges +2, +1 and 0. This one was taken as the lowest of those over part of the gap. It needn't be the stable one at a given Fermi level.", "in_every_method": "The structures are r²SCAN's, in fixed supercells on the host's r²SCAN lattice, and the other methods' values are at those. A method shares the doubts of those that it builds on. There is no zero-point, thermal or spin–orbit term, and the two functionals have no added dispersion term. The values are for supercells with no spin polarisation, and a state with opposite moments on two parts of the defect can be lower.", "check_against_measurements": "The only measured barriers of interstitials in oxides were of H, Li and He in TiO₂, SnO₂ and In₂O₃. The methods agreed far better with each other than with those. The search can miss a lower form or path, which no later method would mend, and a measured barrier can include trapping or be along a harder direction.", "methods": [{"method": "r²SCAN", "program": "dft", "how": "Plane-wave PAW DFT, on the host's r²SCAN lattice, with the supercell fixed and all atoms free. Forms were relaxed from many starts and joined by climbing-image elastic bands, in r²SCAN at 420 eV, in 80 sites with one mean-value k-point. The search then went on from its low forms and hops in 270 sites with the Γ point. In all it took 103 relaxations and 98 bands in r²SCAN. r²SCAN's barrier is from single points on the deciding structures, at 520 eV with one mean-value k-point. Those runs were made earlier, and aren't among the times below.", "known_error": "It missed 5 measured barriers in oxides by 0.42 eV on average (at worst 1.16 too low).", "doubts": ["Some of these results are doubtful; see the notes after them."], "barrier_eV": 1.25, "notes_on_the_results": {"doubts": ["r²SCAN's barrier changed by +0.32 eV from the smaller supercell to the larger, so it may not be converged in the cell's size."]}}, {"method": "HSE06", "program": "dft", "how": "r²SCAN's value, plus the change from r²SCAN to HSE06 in self-consistent single points, in 80 sites at 520 eV with one mean-value k-point.", "known_error": "It missed 5 measured barriers in oxides by 0.44 eV on average (at worst 1.17 too low).", "doubts": ["Some of these results are doubtful; see the notes after them."], "barrier_eV": 1.21, "notes_on_the_results": {"doubts": ["r²SCAN's value in the smaller cell, where this and the later corrections are taken, differs from the larger cell's by 0.31 eV."]}}, {"method": "RPA+ on r²SCAN's orbitals", "program": "dft", "how": "r²SCAN's value, plus the change from r²SCAN to exact exchange with random-phase correlation and a local short-range correction, evaluated once on r²SCAN's orbitals. That is for the whole cell of 80 sites at 500 eV, without the cores' correlation, at the one k-point (½, ½, 0).", "known_error": "It missed 5 measured barriers in oxides by 0.47 eV on average (at worst 1.16 too low). Another k-point moved its change by up to 0.24 eV in a test with a small gap, and by 0.03 or less in four others.", "barrier_eV": 1.25, "each_run_with_its_scf": ["5.0 minutes on 32 vCPUs, with 14 GiB", "5.7 minutes on 32 vCPUs, with 14 GiB"]}, {"method": "RPA+ on HSE06's orbitals", "program": "dft", "how": "HSE06's value, plus the change from HSE06 to exact exchange with random-phase correlation and a local short-range correction, evaluated once on HSE06's orbitals. That is for the whole cell of 80 sites at 500 eV, without the cores' correlation, at the one k-point (½, ½, 0).", "known_error": "It missed 5 measured barriers in oxides by 0.47 eV on average (at worst 1.16 too low). Other k-points moved its change by up to 0.05 eV in five hops in Si and Ge.", "barrier_eV": 1.25, "each_run_with_its_scf": ["7.3 minutes on 32 vCPUs, with 20 GiB", "6.7 minutes on 32 vCPUs, with 20 GiB"]}, {"method": "CCSD(T) embedded in RPA+", "program": "dft", "how": "The value in RPA+ on HSE06's orbitals, plus the change when coupled cluster with singles, doubles and perturbative triples replaces it for 90 electrons on and around 1 Pt, 1 Al and 9 O, in the same cell and at the same k-point. It keeps about 8 to 11 virtual natural orbitals for each occupied one, with an MP2 correction for more. The rest of the crystal stays in RPA+.", "known_error": "It missed 5 measured barriers in oxides by 0.46 eV on average (at worst 1.13 too low). A larger region or more virtual orbitals moved it by up to 0.03 eV in five simple closed-shell hops.", "barrier_eV": 1.23, "each_run_with_its_scf_and_rpa": ["80.6 minutes on 60 vCPUs, with 65 GiB", "79.2 minutes on 60 vCPUs, with 65 GiB"]}], "warnings_in_those_runs": {"correlation_precision": "With these settings, the correlated method runs partly below double precision."}, "structures": {"about": "r²SCAN's places in the smaller cell, in Å, of the atoms near the change, at the minimum and then at the saddle, where like atoms are paired by nearness. The saddle needn't lie beside the minimum, so the arrows needn't show a single hop, and an atom's periodic image may be nearer to the guest than the place that is shown. A star marks CCSD(T)'s region.", "unit_cell_ang": [[4.759, 0.0, 0.0], [-2.379, 4.121, 0.0], [0.0, 0.0, 12.995]], "supercell_ang": [[4.759, 8.242, 0.0], [-4.759, 8.242, 0.0], [0.0, -5.495, 8.663]], "atoms": ["Pt* 0.00 0.00 0.00 → 0.97 0.28 0.55", "Al* 1.97 0.79 -0.55 → 1.65 0.78 -1.85", "O* 2.62 2.26 -1.16 → 2.55 2.18 -1.17", "O* 2.48 -0.79 -1.18 → 2.44 -0.75 -1.29", "O* 0.19 0.94 -1.68 → -0.11 0.92 -1.30", "O* 3.06 0.78 0.98 → 3.26 0.86 1.30", "O* 0.96 -0.83 1.51 → 0.92 -1.32 1.70", "O* 0.92 2.35 -3.35 → 0.96 2.11 -3.16", "O* 3.26 0.68 -3.26 → 3.16 0.72 -3.23", "O* 0.72 -0.69 -3.40 → 0.80 -0.50 -3.21", "O* 0.88 2.17 1.19 → 0.76 2.35 1.06", "Al 1.59 0.80 2.35 → 1.77 0.83 2.57", "O -1.83 0.87 1.19 → -1.76 0.83 1.07", "Al -0.86 -0.65 2.12 → -0.79 -0.58 1.88", "Al -0.76 -0.65 -2.16 → -0.82 -0.64 -1.93", "Al -0.74 2.25 0.35 → -0.79 2.21 0.21", "O 0.20 -2.12 -1.24 → 0.16 -2.00 -1.14", "Al 1.67 -2.03 0.23 → 1.62 -2.09 0.25", "Al 1.61 0.80 -4.12 → 1.64 0.81 -4.34", "Al 4.04 2.21 0.22 → 3.91 2.10 0.24", "O -2.41 -0.69 -1.14 → -2.43 -0.69 -1.10", "O -1.52 -2.09 1.10 → -1.50 -2.10 1.07", "Al 1.62 3.57 -1.99 → 1.62 3.58 -1.96", "O 4.73 0.90 -1.11 → 4.71 0.88 -1.13", "Al 4.08 -0.61 -2.00 → 4.09 -0.62 -1.97", "Al 4.04 2.19 -2.46 → 4.03 2.21 -2.44", "Al 1.64 -2.01 -2.47 → 1.68 -2.02 -2.44", "O -0.06 0.67 3.26 → 0.02 0.62 3.27", "Al -0.76 2.18 -2.50 → -0.83 2.18 -2.47", "O -2.16 2.13 -1.08 → -2.24 2.16 -1.11", "O 0.00 3.41 -1.09 → -0.05 3.44 -1.18", "Al -3.13 0.79 -0.25 → -3.17 0.80 -0.25"]}, "run_times": ["r²SCAN single point, in the DFT code, 2 runs (81 atoms): 8 to 9 s each on 16 vCPUs (AMD EPYC).", "HSE06 single point, in the DFT code, 2 runs (81 atoms): 18 to 19 s each on 16 vCPUs (AMD EPYC).", "RPA+ single point on r²SCAN's orbitals, in the DFT code, 2 runs (81 atoms): 300 to 345 s each on 32 vCPUs (AMD EPYC).", "RPA+ single point on HSE06's orbitals, in the DFT code, 2 runs (81 atoms): 405 to 438 s each on 32 vCPUs (AMD EPYC).", "CCSD(T) within RPA+ single point on HSE06's orbitals, in the DFT code, 2 runs (81 atoms): 4,756 to 4,835 s each on 60 vCPUs (Intel Xeon)."]}